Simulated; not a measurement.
{"film": "amorphous In₂O₃", "defect": "one H in an oxygen vacancy", "series": "Single H atoms in oxygen vacancies in amorphous In₂O₃, from site to site", "method": "Plane-wave PAW DFT in our DFT code, at the one k-point (¼, ¼, ¼) and at the film's own fixed lattice. r²SCAN found the structures, with the middle of a smooth cutoff at 330 eV in the searches and then at 540 eV. HSE06, DD-PBE0 and HISS are single points at those structures, at 510 eV. DD-PBE0 has 1/ε∞ = 0.243 of exact exchange, by the film's calculated ε∞, and HISS is a double range-separated hybrid. An even number of electrons was relaxed without spin, and then tested for a lower magnetic state in r²SCAN, but in the hybrids only at saddles with a narrow gap. \"HSE06, relaxed\" is no single point, but has each structure converged again in HSE06. At each charge DFT relaxed starting structures about the site, and for a full shell that stayed there a learned potential proposed more. The lowest form at the site was taken, which needn't be the lowest in the cell. Where hops were searched, it then settled, step by step, into any lower minimum that it reaches with its electrons kept, either over less than 0.2 eV or, if that minimum is no hop away, by a way no higher than its lowest hop. Values are for the settled form unless they say otherwise. Only forms with the H on metal were searched, and a hydroxyl beside trapped electrons may lie lower. Further electrons count as the defect's if a metal within 4.2 Å of the H has a good share of them, so their trap may be a new bond beside it. Some starts at −1 moved metals or an O by 1 to 3 Å to make room for one, and how fast such a form arises is unknown. The learned potential followed up only the first round of those starts, and only where that gave a new or lower form. A formation energy has the Fermi level at the conduction edge, counts O from ½O₂ and H from ½H₂ at rest, and has Kumagai and Oba's correction for a charge's images. A level (q/q′) is the Fermi level at which those charges tie. Levels are counted from the same method's conduction edge in the perfect cell, with its atoms at rest, so a negative one is in the gap and a positive one in the band. That edge is at Γ, from a 2×2×2 mesh. Electrons that spread over more than a quarter of the atoms are the band's, and give no value. Atoms' shares and charges, lengths and harmonic wavenumbers are r²SCAN's. A free energy adds the ideal gas and three modes for each atom that comes or goes, and no other change in the film's vibrations or edges. To see whether the glass itself had relaxed, each full shell's form was undone, with any missing O put back in the best of up to 25 holes. A form one hop away wasn't, and may include such a gain. It's the end of one of the lowest few hops, and others may end lower. In, Ga and Zn count as bonded to O within 2.65, 2.35 and 2.5 Å, and to H within 2.45, 2.2 and 2.25. A bond to O is broken or made if it passes that by 0.15 Å on both sides. Coordinates are in Å from the O, the vacant site, the H or the middle of two H.", "film's_making": "The film is modelled by 7 cubic, periodic and stoichiometric cells of 180 atoms, with no surface and no hydrogen of their own. A learned potential cooled each from a melt, at 30 K/ps from 1,900 to 700 K, at no pressure. Most compositions were cooled more slowly, but those like this one then tend to crystallise. 5 more of this film's cells were dropped for beginning to crystallise. r²SCAN relaxed the cells to zero pressure, though a cube keeps a shear stress of about 1 GPa, and aged them: it put a vacancy (neutral, and +2) or a proton at each O, or a hydride beside each metal atom, relaxed, undid that and relaxed again, and kept any form that was over 0.04 eV lower with no O–O or metal–metal bond. A wider search can still find lower ones. A sputtered or ALD film isn't made so, and its structure may differ.", "known_errors": "At 34 sites r²SCAN's search was repeated with twice the effort and another seed. Of their 60 forms, 49 kept their energy within 0.05 eV. Seven came out lower, by up to 0.4 eV (about 30% of r²SCAN's gap), and four higher, by up to 0.75. Forms in five compositions were relaxed again in cells eight times as large, in r²SCAN at the lower cutoff and with no new search. Some bare vacancies then gave their electrons to the band, and fell by 0.4 to 1.5 eV (30% of r²SCAN's gap or more), so the small cell can hold forms that a film wouldn't. They were all three neutral ones whose filled level lay within 0.3 eV of the conduction edge, three of 13 from there to 0.7, and seven of nine at +1 within 0.6, but none of 13 deeper forms. With electrons kept at the defect, 39 levels moved by 0.05 eV (root mean square; 4% of that gap), and 81 formation energies by 0.06, but 20 others, in which more than five atoms move over 0.5 Å, by 0.18 (15%). At the same structures, 16 r²SCAN levels differed in VASP by 0.04 eV, and 40 formation energies by 0.07 (root mean squares; 3 and 5% of the gap). From each method's conduction edge, 29 levels lay on average 0.57 eV higher in r²SCAN than in the RPA with G₀W₀'s edge, and 0.40 higher in HSE06 (19 and 14% of G₀W₀'s gap). DD-PBE0's and HISS's differed from the RPA's by 2 and 5% of it (root mean squares), though their gaps are 17% wider. Those tests were made before starts that rearrange the film were added at −1. With about twice the starts, that form's energy then stayed within 0.05 eV at 11 of 16 sites, fell at two, by up to 0.7 eV (about half of r²SCAN's gap), and rose at three, by up to 0.5. In cells eight times as large, 20 forms with two electrons trapped beside one H were relaxed again too. Five of the nine whose filled level lay over r²SCAN's conduction edge or within 0.3 eV of it gave them to the band, but none of 11 deeper ones. With their electrons kept, their levels moved by 0.05 eV (root mean square; 3% of r²SCAN's gap). ", "lab_check": "We found no measured thermodynamic level or formation energy of this defect in an amorphous film, so those and their trends with composition are unchecked. In crystalline ZnO, r²SCAN makes H on an O site a shallow donor, as is observed. Five of hydrogen's harmonic wavenumbers in crystalline ZnO and In₂O₃ were 5.3% from measured ones in r²SCAN (root mean square, with the stretches' anharmonicity taken out), which just misses our bar of 5%. This defect's two were 8% low and 5% high. HSE06's gap of amorphous InGaZnO₄ is 21% under measured ones, and DD-PBE0's and HISS's are 8 to 9% over.", "cell": {"atoms": "In72 O108", "side_Å": 13.43, "film's_density_g/cm³": 6.77}, "site": "cell 5, site 125 (In4), an O that was chosen at random, apart from its cell's others", "that_O_in_the_perfect_film": {"its_metals_(and_how_many_O_each_has)": "In at 2.15 Å (5 O), In at 2.22 Å (6 O), In at 2.25 Å (6 O), In at 2.34 Å (6 O)", "Bader_charge_e": -1.29, "electron's_potential_energy_over_the_mean_at_O_eV": 0.17, "atoms_within_3.5_Å_xyz": "O 0.00 0.00 0.00; In 2.06 -0.19 -0.61; In -1.71 -1.41 -0.02; In -0.88 1.98 -0.61; In -0.50 0.20 2.28; O -2.48 0.62 -0.83; O 2.40 1.09 0.96; O -0.77 2.17 1.61; O 1.40 -1.73 -2.12; O 0.62 -1.46 2.68; O -2.33 -0.93 1.98; O -1.66 -1.76 -2.20; O 2.50 -2.16 0.19; O -0.74 -3.29 0.44"}, "cell's_gap_eV": {"r²SCAN": 1.09, "HSE06": 1.99, "DD-PBE0": 2.61, "HISS": 2.88, "HSE06, relaxed": 2.06}, "calculated_static_permittivity_in_the_correction": 15.9, "charges": [{"charge": "+1", "starting_structures": "28", "hydrogen_is": "H on metal", "hydrogen": [{"nearest_O_Å": 2.736, "its_metals": "In at 1.89 Å (5 O), In at 1.98 Å (5 O)", "Bader_charge_e": -0.47}], "from_the_chosen_site_Å": 1.25, "film's_change": {"furthest_move": "O by 0.28 Å"}, "atoms_within_3.5_Å_xyz": "H 0.00 0.00 0.00; In -1.27 1.38 0.25; In 1.83 -0.73 0.26; O 1.82 0.30 2.02; O 0.98 -2.33 -1.15; O -2.76 -0.15 0.34; O 0.25 2.86 0.83; O 2.63 -0.20 -1.57; O -1.21 1.37 2.50; O -1.04 2.27 -1.85; In -0.32 -1.99 -2.69; O -2.12 -2.42 -1.12; In -2.35 -2.23 1.08", "H's_wavenumbers_cm⁻¹": [1447, 758, 494], "formation_energy_eV": {"r²SCAN": 2.37, "HSE06": 2.27, "DD-PBE0": 2.55, "HISS": 2.85, "HSE06, relaxed": 2.33}, "of_which_the_images'_correction_in_r²SCAN_eV": 0.09, "a_lower_form_one_hop_away": {"hop": "from H on metal to a hydroxyl", "barrier_in_r²SCAN_eV": 1.63, "formation_energy_eV": {"r²SCAN": 2.17, "HSE06": 1.92, "DD-PBE0": 2.22, "HISS": 2.62, "HSE06, relaxed": 1.97}}, "to_add_for_a_free_energy_eV": {"for its H, against 0.05 bar of H₂": {"100 °C": 0.28, "250 °C": 0.4}, "note": "Those two gases can't be in equilibrium together. In H₂, water sets a far lower potential for O, which wasn't calculated."}}, {"charge": "0", "starting_structures": "4, of which 2 gave electrons to the conduction band", "hydrogen_is": "H on metal", "hydrogen": [{"nearest_O_Å": 2.649, "its_metals": "In at 1.92 Å (5 O), In at 2.11 Å (5 O)", "Bader_charge_e": -0.49}], "trapped_electrons": {"of_the_highest_filled_level": "In with 4 O has 23% (and gains 0.46 e), In with 5 O has 9% (and gains 0.19 e)", "closest_of_those_metals": "In–In at 3.09 Å, against 4.66 in the perfect film"}, "from_the_chosen_site_Å": 0.72, "film's_change": {"furthest_move": "In by 1.72 Å", "move_over_0.5_Å": "1 In and 4 O", "bonds_broken": "3 In–O", "bonds_made": "3 In–O"}, "trapped_electrons'_Kohn–Sham_level_eV": {"r²SCAN": 0.06, "HSE06": -0.39, "DD-PBE0": -0.99, "HISS": -0.94, "HSE06, relaxed": -0.49}, "formation_energy_eV": {"r²SCAN": 4.84, "HSE06": 4.71, "DD-PBE0": 4.72, "HISS": 5.14, "HSE06, relaxed": 4.75}}, {"charge": "−1", "starting_structures": "68, of which 51 gave electrons to the conduction band and 1 trapped their charge elsewhere in the film", "hydrogen_is": "H on metal", "hydrogen": [{"nearest_O_Å": 2.544, "its_metals": "In at 1.85 Å (5 O), In at 2.02 Å (5 O)", "Bader_charge_e": -0.48}], "trapped_electrons": {"of_the_highest_filled_level": "In with 4 O has 17% (and gains 0.54 e), In with 5 O has 15% (and gains 0.42 e)", "closest_of_those_metals": "In–In at 3.05 Å, against 3.65 in the perfect film"}, "from_the_chosen_site_Å": 0.86, "film's_change": {"furthest_move": "O by 0.94 Å", "move_over_0.5_Å": "4 O and 2 In", "bonds_broken": "1 In–O", "bonds_made": "4 In–O"}, "atoms_within_3.5_Å_xyz": "H 0.00 0.00 0.00; In -1.57 -0.89 -0.38; In -0.32 0.76 1.84; O 0.80 -0.89 2.24; In 2.00 0.80 -1.37; O -2.09 1.15 -1.28; O -0.52 -2.73 -0.05; O -0.48 2.65 0.98; O -2.29 -0.35 1.69; In -0.48 2.57 -1.31; O 2.67 -1.25 -0.36; O 2.58 1.63 0.45; In 1.11 -2.60 -1.36; O -1.39 -1.16 -2.69; O 1.62 -1.02 -2.67", "H's_wavenumbers_cm⁻¹": [1364, 911, 756], "trapped_electrons'_Kohn–Sham_level_eV": {"r²SCAN": 0.48, "HSE06": 0.19, "DD-PBE0": -0.37, "HISS": -0.1, "HSE06, relaxed": -0.36}, "formation_energy_eV": {"r²SCAN": 4.72, "HSE06": 4.4, "DD-PBE0": 4.15, "HISS": 4.47, "HSE06, relaxed": 4.33}, "of_which_the_images'_correction_in_r²SCAN_eV": 0.07, "to_add_for_a_free_energy_eV": {"note": "Those two gases can't be in equilibrium together. In H₂, water sets a far lower potential for O, which wasn't calculated."}}], "level_(+1/−1)_from_the_conduction_edge_eV": {"r²SCAN": 1.17, "HSE06": 1.07, "DD-PBE0": 0.8, "HISS": 0.81, "HSE06, relaxed": 1.0}, "that_level_with_the_lower_forms_one_hop_away_eV": {"r²SCAN": 1.28, "HSE06": 1.24, "DD-PBE0": 0.97, "HISS": 0.93, "HSE06, relaxed": 1.18}, "stable_charge_at_the_conduction_edge,_before_any_hop": {"r²SCAN": "+1", "HSE06": "+1", "DD-PBE0": "+1", "HISS": "+1", "HSE06, relaxed": "+1"}, "those_methods_agree_on_it": true, "formation_energy_of_this_site's_vacancy_with_no_H,_before_any_settling_elsewhere,_by_charge_eV": {"+2": {"r²SCAN": 2.14, "HSE06": 2.07, "DD-PBE0": 2.64, "HISS": 3.05, "HSE06, relaxed": 2.16}, "0": {"r²SCAN": 3.3, "HSE06": 3.07, "DD-PBE0": 3.1, "HISS": 3.57, "HSE06, relaxed": 3.05}}, "energy_of_filling_it_from_H₂,_for_each_H,_with_electrons_at_the_conduction_edge_eV": {"from charge 0 to +1": {"r²SCAN": -0.92, "HSE06": -0.8, "DD-PBE0": -0.55, "HISS": -0.72, "HSE06, relaxed": -0.72}, "from charge +2 to +1": {"r²SCAN": 0.24, "HSE06": 0.19, "DD-PBE0": -0.09, "HISS": -0.2, "HSE06, relaxed": 0.17}}, "notes": ["At charge 0, in r²SCAN, HSE06 and relaxed HSE06, the highest filled level lies over the conduction edge or within 0.6 eV of it, so in a larger cell the band may take its electrons.", "At charge −1, in r²SCAN, HSE06 and HISS, the highest filled level lies over the conduction edge or within 0.3 eV of it, so in a larger cell the band may take its electrons.", "At charge −1, a start whose charge was trapped further off, and so doesn't count as this defect's, lay 0.3 eV lower in the search.", "At charge −1, the film doesn't go back once the defect is undone, but in r²SCAN stays 0.12 eV over where it began."], "note_on_the_runs": "A run of rough relaxations has up to four, with the time of all and the steps of the longest.", "run_times": ["rough r²SCAN relaxations of a search, in our DFT code, 14 runs (180 atoms): 38 to 474 s each on 8 vCPUs (AMD EPYC).", "relaxations with a learned potential, and not DFT, 2 runs (180 atoms): 8 s each on one shared H100.", "rough r²SCAN relaxations of a search, in our DFT code, 26 runs (180 atoms): 98 to 3,297 s each on 4 vCPUs (AMD EPYC, Intel Xeon).", "r²SCAN relaxation and single point, in our DFT code, 4 runs (180 atoms): 211 to 616 s each on 8 vCPUs (AMD EPYC).", "single points in HSE06, DD-PBE0, HISS, with the search for lower states, in our DFT code, 2 runs (180 atoms): 36 to 51 s each on one H200.", "HSE06 relaxation and single point, in our DFT code, 2 runs (180 atoms): 24 s each on one H200.", "r²SCAN force constants by finite differences, in our DFT code, 3 runs (180 atoms): 264 to 446 s each on 8 vCPUs (AMD EPYC, Intel Xeon).", "single points in HSE06, DD-PBE0, HISS, with the search for lower states, in our DFT code, 2 runs (180 atoms): 57 to 120 s each on one H100.", "HSE06 relaxation and single point, in our DFT code, 2 runs (180 atoms): 43 to 55 s each on one H100.", "the molecule O₂ in each method, in our DFT code (2 atoms): 53 s on one H200.", "the molecule H₂ in each method, in our DFT code (2 atoms): 69 s on one H200.", "r²SCAN relaxation and single point, in our DFT code (180 atoms): 15 s on one H200.", "single points in r²SCAN, HSE06, DD-PBE0, HISS, with the search for lower states, in our DFT code (180 atoms): 147 s on one H200.", "single points in HSE06, with the search for lower states, in our DFT code (180 atoms): 46 s on one H200."]}